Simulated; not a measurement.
{"formula": "CuSeF", "space_group": "Pmn2_1", "property": "magnetic ground state among collinear orders", "method": {"name": "r²SCAN", "program": "dft", "known_error": "On oxides and halides that come out as metals without a U in our tests, it told rightly whether a magnet has a net moment or is an antiferromagnet in 25 of 44, and gave moments to 32 of 38 that have no magnetic order. Its competing phases and elements may have used any of our builds. Put on one zero, their energies agreed within 0.13 meV per atom in nine of ten, but about one magnetic run in fifty ended in another state."}, "values": {"magnetic_order": "none", "kind_of_order_is_decided_in_this_method": true, "net_moment_μB_per_formula_unit": 0.0}, "structure": {"cell": {"a": 3.547, "b": 5.87, "c": 4.356}, "sites": [["Cu", "2a", 0, 0.1928, 0], ["Se", "2a", 0, 0.5457, 0.2494], ["F", "2a", 0, 0.9585, 0.6832]], "relaxed_in": "r²SCAN", "starting_structure": "a calculated one from the Open Quantum Materials Database"}, "ground_state": {"method": "r²SCAN", "program": "dft", "energy_above_hull_meV_per_atom": 145}, "notes_on_the_results": {"notes": ["Another structure of this formula, one from Alexandria in space group C2/m, lies 66 meV per atom below the crystal.", "No lower state came from starting with parallel or opposed spins."]}}